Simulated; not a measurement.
{"formula": "Y2Co2Al", "space_group": "C2/c", "property": "plasma frequency and Fermi velocity", "method": {"name": "r²SCAN", "program": "The DFT code and BoltzTraP2 26.3.1", "known_error": "In our tests on 28 metals, its plasma frequencies missed the measured ones by 13% in the median and were mostly too high, most of all in the magnets Fe and FeSn, at 1.7 and 2.6 times the measured."}, "notes": ["BoltzTraP2 interpolated the bands from 8517 irreducible k-points. The sums over the Fermi surface are at 300 K, without spin–orbit coupling. The plasma frequency is Drude's, unscreened. All electrons are taken to have one mean free path λ, which isn't calculated. Correlations that make electrons heavier are left out.", "These are the figures of the magnetic order that is given, and can change much with that order.", "The remaining notes are on the crystal's structure and ground state.", "r²SCAN puts the magnetic metals Cr, Fe and Co too low in energy beside many of their compounds, so one that has been made can seem unstable, most of all where that element is among its competing phases.", "r²SCAN can give a metal moments that are too large, or that the real one lacks, and can choose the wrong order."], "caution": "The crystal's structure or ground state is in some doubt; see the notes after the results.", "structure": {"cell": {"a": 9.328, "b": 5.467, "c": 7.584, "beta": 103.8}, "sites": [["Y", "8f", 0.1469, 0.1456, 0.1465], ["Co", "8f", 0.1452, 0.3512, 0.5072], ["Al", "4e", 0, 0.624, 0.25]], "relaxed_in": "r²SCAN", "starting_structure": "a calculated one from the Alexandria database"}, "values": {"plasma_frequency_eV": 1.81, "rms_fermi_velocity_1e5_m_per_s": 1.88, "resistivity_times_mean_free_path_1e-16_ohm_m2": 30.6, "lowest_plasma_frequency_eV": 1.48, "highest_plasma_frequency_eV": 2.19, "resistivity_times_mean_free_path_along_best_axis_1e-16_ohm_m2": 22.2, "resistivity_times_mean_free_path_along_worst_axis_1e-16_ohm_m2": 42.8}, "ground_state": {"method": "r²SCAN", "program": "dft", "energy_above_hull_meV_per_atom": 16, "magnetic_order": "antiferromagnetic"}, "notes_on_the_results": {"notes": ["The plasma frequency is 2.19 eV at 9° from c, 1.69 along b and 1.48 at 9° from the normal to the bc plane, with a root mean square of 1.81. On their own k-mesh, these sums have 0.67 states per eV and atom at the Fermi level.", "The resistivity times λ is 22.2 × 10⁻¹⁶ Ω m² at 13° from c, 33.8 along b and 42.8 at 13° from the normal to the bc plane, with a harmonic mean of 30.6.", "The remaining notes are on the crystal's structure and ground state.", "Another structure of this formula, one built by analogy with a form of Tb₂Co₂Al, in space group Immm, lies 7 meV per atom below the crystal."]}, "run_times": {"this_property": ["r²SCAN single point with band energies, 45 runs (20 atoms, 270 k-points, spin-polarised): from 55 s (bands at 168 k-points) to 2.0 min (bands at 320 k-points) on 16 vCPUs (AMD EPYC), summing to 69 min.", "BoltzTraP2, band interpolation and Boltzmann transport, 5 runs (20 atoms, 24 bands): from 3 s (63 irreducible k-points) to 62 s (3,048 irreducible k-points) on 4 vCPUs (AMD EPYC), summing to 83 s.", "BoltzTraP2, band interpolation and Boltzmann transport (20 atoms, 24 bands, 8,517 irreducible k-points): 3.4 min on 32 vCPUs (Intel Xeon).", "Together these used 20 vCPU-hours."]}}